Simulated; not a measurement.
{"formula": "Ca2La3Ni2", "space_group": "C2/m", "property": "plasma frequency and Fermi velocity", "method": {"name": "r²SCAN", "program": "The DFT code and BoltzTraP2 26.3.1", "known_error": "In our tests on 28 metals, its plasma frequencies missed the measured ones by 13% in the median and were mostly too high, most of all in the magnets Fe and FeSn, at 1.7 and 2.6 times the measured."}, "notes": ["BoltzTraP2 interpolated the bands from 1986 irreducible k-points. The sums over the Fermi surface are at 300 K, without spin–orbit coupling. The plasma frequency is Drude's, unscreened. All electrons are taken to have one mean free path λ, which isn't calculated. Correlations that make electrons heavier are left out."], "structure": {"cell": {"a": 13.239, "b": 3.842, "c": 9.551, "beta": 120.48}, "sites": [["Ca", "4i", 0.3229, 0, 0.1946], ["La", "2a", 0, 0, 0], ["La", "4i", 0.1214, 0, 0.4348], ["Ni", "4i", 0.3336, 0, 0.7448]], "relaxed_in": "r²SCAN", "starting_structure": "a calculated one from the Alexandria database"}, "values": {"plasma_frequency_eV": 2.15, "rms_fermi_velocity_1e5_m_per_s": 3.21, "resistivity_times_mean_free_path_1e-16_ohm_m2": 37.0, "lowest_plasma_frequency_eV": 1.66, "highest_plasma_frequency_eV": 2.74, "resistivity_times_mean_free_path_along_best_axis_1e-16_ohm_m2": 25.1, "resistivity_times_mean_free_path_along_worst_axis_1e-16_ohm_m2": 54.6}, "ground_state": {"method": "r²SCAN", "program": "dft", "energy_above_hull_meV_per_atom": 42, "magnetic_order": "none"}, "notes_on_the_results": {"notes": ["The plasma frequency is 2.74 eV along b, 1.88 at 3° from the normal to the ab plane and 1.66 at 3° from a, with a root mean square of 2.15. On their own k-mesh, these sums have 0.51 states per eV and atom at the Fermi level.", "The resistivity times λ is 25.1 × 10⁻¹⁶ Ω m² along b, 43.7 at 2° from the normal to the ab plane and 54.6 at 2° from a, with a harmonic mean of 37.0."]}, "run_times": {"this_property": ["r²SCAN single point with band energies, 8 runs (7 atoms, 216 k-points): from 13 s (bands at 111 k-points) to 24 s (bands at 993 k-points) on 16 vCPUs (AMD EPYC), summing to 2.3 min.", "BoltzTraP2, band interpolation and Boltzmann transport, 4 runs (7 atoms, 6 bands): from 3 s (111 irreducible k-points) to 18 s (1,986 irreducible k-points) on 4 vCPUs (AMD EPYC), summing to 28 s.", "Together these used 39 vCPU-minutes."]}}